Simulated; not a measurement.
{"formula": "Na2O", "space_group": "Fm-3m", "property": "an error bar on a formation energy", "method": {"name": "BEEF-vdW's ensemble, starting from the crystal as relaxed in r²SCAN", "program": "VASP 6.6.1", "settings": {"compare": "elements"}, "run_in": "BEEF-vdW", "as_run": ["Energies in BEEF-vdW, by VASP. Each spread is one standard deviation over its ensemble of functionals, with the structures and densities held.", "The crystal was relaxed again in BEEF-vdW, and its volume grew by 6.8%."], "by_quantity": ["formation energy: BEEF-vdW, with its ensemble's spread"], "in_general": "The crystal, its elements and competing phases are relaxed in BEEF-vdW, a trained functional with an ensemble of variants (Wellendorff et al., 2012). Of our 124 nonmagnetic compounds, 65% had a measured enthalpy within one spread. BEEF-vdW's formation enthalpies were 0.18 eV per atom too shallow for insulators, 0.12 for carbides, nitrides and borides, and about right for intermetallics. The spread misses errors that all variants share, as in NiO. VASP gives the energies, their parts, forces and stresses, and ASE makes the ensemble's members from the parts. Our own scripts step the structures to their minima, take differences between phases, and work out the members' spread and shares."}, "notes": ["Energies in BEEF-vdW, by VASP. Each spread is one standard deviation over its ensemble of functionals, with the structures and densities held.", "It wasn't set against any competing phase."], "structure": {"cell": {"a": 5.498}, "sites": [["Na", "8c", 0.25, 0.25, 0.25], ["O", "4a", 0, 0, 0]], "relaxed_in": "r²SCAN", "starting_structure": "a measured one from the Crystallography Open Database"}, "values": {"formation_energy_in_BEEF-vdW_in_eV_per_atom": -1.275, "spread_of_the_formation_energy_over_BEEF-vdW's_ensemble_in_eV_per_atom": 0.251}, "notes_on_the_results": {"notes": ["The crystal was relaxed again in BEEF-vdW, and its volume grew by 6.8%.", "Formation energy: −1.275 eV per atom, with a spread of 0.251, from bcc Na (space group Im-3m) and O₂ molecules."], "on_the_method": {"uncertainty_of_the_calculation": {"formation energy": "0.25 eV per atom"}}}, "run_times": {"this_calculation": ["VASP, BEEF-vdW single point, 2 runs (3 atoms): 9 s (5×5×5 k-mesh, light settings) and 10 s (432 k-points) on 16 vCPUs (Intel Xeon).", "The learned potential PET-OMat, finite-difference Hessian to precondition DFT's relaxation (3 atoms): 12 s on 4 vCPUs (AMD EPYC).", "VASP, BEEF-vdW relaxation (3 atoms, 5×5×5 k-mesh, 4 steps): 29 s on 16 vCPUs (AMD EPYC).", "VASP, BEEF-vdW single point with its error ensemble, 3 runs: from 9 s (1 atom, 15×15×15 k-mesh) to 4.4 min (2 atoms, 1 k-point, spin-polarised) on 16 vCPUs, summing to 4.8 min.", "Together these used 90 vCPU-minutes."]}}